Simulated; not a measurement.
{"formula": "Fe3W(PO4)6", "space_group": "R3", "property": "electric field gradients and quadrupole couplings", "method": {"name": "r²SCAN+U (U = 2.5 eV on Fe and 3 eV on W)", "program": "dft", "known_error": "In our tests on 74 crystals, none a known magnet or with a U, 83 quadrupole couplings lay typically 10% from the measured ones, but small ones can be far off, and in four salts with nearly degenerate d orbitals Fe's Mössbauer splittings were mostly 1.6 to 3 times too large."}, "notes": ["The gradients are for atoms at rest. Vzz is the tensor's principal value of largest size. A coupling is the size of eQVzz/h, for the isotope's tabulated quadrupole moment Q (Stone, IAEA, INDC(NDS)-0833, 2021). A site's number counts its element's sites in the structure's order.", "Spin–orbit coupling is left out, which can move the gradients at and beside W. In our tests it moved some heavy elements' by next to nothing, and Bi's in Bi₂Se₃ by over half.", "We haven't compared a gradient at W with measurement, so the known error doesn't cover it.", "The gradients are those of the magnetic state, whose order, uneven filling of the orbitals or slight distortion can give a site a gradient or an asymmetry that the structure's symmetry forbids. Where it makes a site's atoms differ, the largest is given. An NQR line leaves out the hyperfine field of that order, which would split it.", "The remaining notes are on the crystal's structure and ground state.", "r²SCAN+U can choose the wrong magnetic order, or give one to a crystal that really has none."], "caution": "Some of these results are doubtful; see the notes after them.", "structure": {"cell": {"a": 8.485, "c": 21.909}, "sites": [["Fe", "3a", 0, 0, 0], ["Fe", "3a", 0, 0, 0.2186], ["Fe", "3a", 0, 0, 0.5057], ["W", "3a", 0, 0, 0.7196], ["P", "9b", 0.0031, 0.2845, 0.1115], ["P", "9b", -0.0013, 0.7152, 0.6084], ["O", "9b", -0.0077, 0.1788, 0.7686], ["O", "9b", 0.0681, 0.8525, 0.5562], ["O", "9b", 0.0058, 0.1916, 0.0529], ["O", "9b", 0.0862, 0.8605, 0.2674], ["O", "9b", 0.1864, 0.4537, 0.1202], ["O", "9b", 0.1513, 0.6656, 0.335], ["O", "9b", 0.1793, 0.4507, 0.8317], ["O", "9b", 0.1333, 0.6487, 0.6157]], "relaxed_in": "r²SCAN+U (U = 2.5 eV on Fe and 3 eV on W)", "starting_structure": "a calculated one from the Materials Project"}, "values": {"sites": {"Fe1": {"Vzz_1e21_V_per_m2": 0.25, "asymmetry": 0.0}, "Fe2": {"Vzz_1e21_V_per_m2": 0.87, "asymmetry": 0.0}, "Fe3": {"Vzz_1e21_V_per_m2": 0.34, "asymmetry": 0.0}, "W": {"Vzz_1e21_V_per_m2": 1.3, "asymmetry": 0.0}, "P1": {"Vzz_1e21_V_per_m2": 3.91, "asymmetry": 0.26}, "P2": {"Vzz_1e21_V_per_m2": 3.9, "asymmetry": 0.23}, "O1": {"Vzz_1e21_V_per_m2": 9.61, "asymmetry": 0.1, "Vzz_axis": "towards a neighbouring P", "isotope": "17O", "quadrupole_coupling_size_MHz": 5.95, "highest_NQR_line_MHz": 1.78}, "O2": {"Vzz_1e21_V_per_m2": 8.79, "asymmetry": 0.9, "Vzz_axis": "at 22° to its shortest bond (to P)", "isotope": "17O", "quadrupole_coupling_size_MHz": 5.44, "highest_NQR_line_MHz": 1.46}, "O3": {"Vzz_1e21_V_per_m2": 7.53, "asymmetry": 0.95, "Vzz_axis": "towards a neighbouring P", "isotope": "17O", "quadrupole_coupling_size_MHz": 4.66, "highest_NQR_line_MHz": 1.24}, "O4": {"Vzz_1e21_V_per_m2": 8.21, "asymmetry": 0.43, "Vzz_axis": "towards a neighbouring P", "isotope": "17O", "quadrupole_coupling_size_MHz": 5.08, "highest_NQR_line_MHz": 1.47}, "O5": {"Vzz_1e21_V_per_m2": 8.53, "asymmetry": 0.8, "Vzz_axis": "at 15° to its shortest bond (to P)", "isotope": "17O", "quadrupole_coupling_size_MHz": 5.28, "highest_NQR_line_MHz": 1.44}, "O6": {"Vzz_1e21_V_per_m2": 10.3, "asymmetry": 0.13, "Vzz_axis": "towards a neighbouring P", "isotope": "17O", "quadrupole_coupling_size_MHz": 6.37, "highest_NQR_line_MHz": 1.9}, "O7": {"Vzz_1e21_V_per_m2": 7.54, "asymmetry": 0.71, "Vzz_axis": "towards a neighbouring P", "isotope": "17O", "quadrupole_coupling_size_MHz": 4.67, "highest_NQR_line_MHz": 1.29}, "O8": {"Vzz_1e21_V_per_m2": 7.26, "asymmetry": 0.9, "Vzz_axis": "towards a neighbouring P", "isotope": "17O", "quadrupole_coupling_size_MHz": 4.49, "highest_NQR_line_MHz": 1.21}}}, "ground_state": {"method": "r²SCAN+U", "program": "dft", "energy_above_hull_meV_per_atom": 83, "magnetic_order": "ferrimagnetic"}, "notes_on_the_results": {"notes": ["By Löwdin's projections, O1's p orbital along the axis of Vzz holds 1.53 electrons, and the two across it 1.73 each on average; O2's p orbital along the axis of Vzz holds 1.56 electrons, and the two across it 1.75 each on average; O6's p orbital along the axis of Vzz holds 1.53 electrons, and the two across it 1.75 each on average. These counts move charge from anions to cations, so they compare only between sites with like neighbours, and to about 0.03 electron. In our tests such counts followed large changes of a gradient, but not always those of about 10%.", "At Fe1, Fe2, Fe3, W, P1 and P2, a coarser mesh of k-points may change the gradient by up to a quarter, or by 0.04 × 10²¹ V/m² where it is small.", "Where the asymmetry is near 1, Vzz's sign and axis say little.", "The remaining notes are on the crystal's structure and ground state.", "The Fe ions lie on a symmetry axis and, by a rough count from the net moment, may have their d level partly filled, and no run started from a Jahn–Teller distortion that alternates from ion to ion. So r²SCAN+U could have missed a gap that needs such a distortion, or an order of the orbitals or charges.", "The electrons with a U may settle in several states, and this is the lowest that a search found in this cell.", "The ground state's Fermi level lies about 0.4 eV below a gap of about 2.2 eV, with 3 holes between them for every 34 atoms.", "The crystal comes out as a metal with its U, which suits insulators: a U favours moments, and an order of charges or orbitals that would open a gap can be missed."]}, "run_times": {"this_property": ["r²SCAN+U single point with electric field gradients, 2 runs (34 atoms, spin-polarised): 90 s (5×5×5 k-mesh) and 1.8 min (6×6×6 k-mesh) on 16 vCPUs (AMD EPYC).", "r²SCAN+U single point (34 atoms, 6×6×6 k-mesh, spin-polarised): 2.6 min on 16 vCPUs (AMD EPYC).", "Together these used 95 vCPU-minutes."]}}